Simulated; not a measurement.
{"material": "amorphous Nb₀.₆Ta₀.₄O₁.₈₂N₀.₄₅ on InAs", "family": "amorphous insulators on silicon, germanium and other cubic channels", "design": {"channel": "InAs", "host": "Nb", "guest": "Ta", "share": 0.4, "nitrogen": 0.2}, "what": "one cell of amorphous Nb₀.₆Ta₀.₄O₁.₈₂N₀.₄₅", "formula": "Nb18Ta12N14O54", "method": "Quenched from the melt with the learned potential PET-MAD, which also gave the vibrations, and relaxed with its cell in r²SCAN (our DFT code). The gap with vibrations is from one snapshot, so its difference from the gap at rest is noisy. A gap is at Γ. It passes over one filled level for every 20 anions, and up to as many empty ones that are spread over fewer than ten atoms. The optical permittivity is from r²SCAN in VASP.", "check_against_measurements": {"summary": "This method failed its check, against internal photoemission from one group on 12 channels and photoemission from seven groups on silicon. Between channels, a change in the insulator's conduction edge over the channel's valence edge was 0.68 eV off (root mean square), where 0.5 was allowed and predicting no change gives 0.70. A change of insulator was 0.69 eV off for electrons, against 0.64, and 0.87 for holes, against 0.92. Without silica, both were about twice as far off as predicting no change. Against internal photoemission, the conduction edges of insulators other than silica lay 0.5 eV too low on silicon, on average, and 0.5 eV too high on germanium. Barriers for holes were 0.7 eV too high on average, and Al₂O₃'s and HfO₂'s on silicon 0.9 to 2.3 eV too high. Nine of the alloy channels weren't compared, SiGe among them. The channel's gap, which the barrier for electrons subtracts, is unchecked, as are the density, the permittivity and the bonds.", "properties": {}}, "caveats": ["By our own rule, a cell is partly crystallised if its cations' strongest Bragg peak is over half a perfect crystal's. Glassy ones have 0.15 to 0.4 of it, and some lie between.", "The hybrid's gaps of these glasses can miss those of real films by about 2 eV either way. Silica's is 9.9 eV against a measured 8.9 (Afanas'ev and Stesmans, 2000)."], "quench_ps": 13.8, "partly_crystallised": false, "gap_ev": {"r2scan": 2.889, "hse06": 3.744, "dielectric_dependent_pbe0": 4.211, "dielectric_dependent_pbe0_with_vibrations": 4.2}, "cations": {"Nb": {"anions_around": 5.056, "median_bond_angstrom": 1.969}, "Ta": {"anions_around": 5.083, "median_bond_angstrom": 1.929}}, "largest_force_left_ev_angstrom": 0.032, "structure_from_learned_potential": {"lattice_angstrom": [[11.578, 0.0, 0.0], [0.0, 11.578, 0.0], [0.0, 0.0, 11.578]], "sites_fractional": [["O", 0.2366, 0.4413, 0.2804], ["Nb", 0.6511, 0.1779, 0.1507], ["Nb", 0.8982, 0.5261, 0.1648], ["N", 0.7384, 0.0933, 0.2644], ["Nb", 0.0722, 0.7402, 0.3163], ["Nb", 0.7522, 0.1009, 0.7766], ["O", 0.8142, 0.4153, 0.2769], ["O", 0.8718, 0.8759, 0.0759], ["Ta", 0.7261, 0.0972, 0.4633], ["O", 0.1646, 0.8652, 0.3801], ["O", 0.0854, 0.8117, 0.1551], ["O", 0.5662, 0.7159, 0.8567], ["N", 0.6345, 0.7599, 0.4104], ["N", 0.7182, 0.6027, 0.198], ["O", 0.768, 0.804, 0.6167], ["Ta", 0.9842, 0.5713, 0.5491], ["O", 0.7653, 0.272, 0.7976], ["O", 0.3754, 0.1921, 0.6477], ["O", 0.153, 0.1781, 0.5035], ["Nb", 0.3562, 0.1505, 0.1331], ["O", 0.0999, 0.2273, 0.8783], ["Ta", 0.4327, 0.7261, 0.9555], ["N", 0.6585, 0.9542, 0.8163], ["O", 0.0121, 0.59, 0.2518], ["O", 0.3884, 0.3222, 0.1273], ["O", 0.8558, 0.4778, 0.6332], ["O", 0.2848, 0.0005, 0.1778], ["O", 0.8573, 0.6342, 0.4629], ["O", 0.317, 0.7248, 0.8353], ["Ta", 0.8863, 0.3574, 0.7324], ["N", 0.0336, 0.288, 0.3047], ["Nb", 0.8436, 0.9425, 0.2294], ["O", 0.503, 0.7292, 0.1134], ["Nb", 0.1653, 0.6945, 0.7757], ["N", 0.8921, 0.6201, 0.0287], ["O", 0.9854, 0.4013, 0.1117], ["O", 0.4129, 0.5638, 0.9929], ["Ta", 0.5378, 0.3615, 0.5085], ["Nb", 0.3848, 0.4053, 0.9899], ["O", 0.8735, 0.1891, 0.4259], ["O", 0.3452, 0.9355, 0.5408], ["Ta", 0.4643, 0.2881, 0.7716], ["Nb", 0.1977, 0.9009, 0.0874], ["O", 0.9135, 0.8041, 0.3152], ["Ta", 0.2536, 0.7682, 0.481], ["O", 0.6161, 0.2252, 0.4654], ["O", 0.564, 0.1535, 0.7893], ["Nb", 0.1387, 0.3562, 0.1843], ["O", 0.6301, 0.0966, 0.0127], ["O", 0.6879, 0.8588, 0.2036], ["Ta", 0.1555, 0.3908, 0.8753], ["O", 0.9664, 0.2556, 0.6408], ["O", 0.3883, 0.9962, 0.7743], ["N", 0.3873, 0.126, 0.9798], ["N", 0.958, 0.0578, 0.2079], ["N", 0.5273, 0.3908, 0.6663], ["Ta", 0.3055, 0.0478, 0.6528], ["Nb", 0.5051, 0.035, 0.907], ["O", 0.5833, 0.0008, 0.4619], ["Ta", 0.6591, 0.4666, 0.2802], ["N", 0.3149, 0.3455, 0.8396], ["O", 0.1949, 0.2122, 0.1515], ["O", 0.4755, 0.8922, 0.9658], ["O", 0.522, 0.3491, 0.9185], ["Nb", 0.8943, 0.2011, 0.2467], ["O", 0.2444, 0.6691, 0.2982], ["Ta", 0.063, 0.0772, 0.8447], ["Nb", 0.5163, 0.8598, 0.4926], ["O", 0.5395, 0.8085, 0.6406], ["Nb", 0.7876, 0.7834, 0.4615], ["Nb", 0.0332, 0.2651, 0.4756], ["Nb", 0.9149, 0.7609, 0.9657], ["O", 0.4044, 0.791, 0.3975], ["O", 0.1834, 0.538, 0.7957], ["N", 0.7653, 0.0857, 0.6197], ["O", 0.1507, 0.0396, 0.7104], ["Nb", 0.609, 0.7236, 0.2295], ["O", 0.1261, 0.9866, 0.9651], ["N", 0.904, 0.0589, 0.8309], ["Ta", 0.3446, 0.5483, 0.3506], ["N", 0.1967, 0.4243, 0.0254], ["N", 0.0949, 0.6736, 0.4652], ["O", 0.4057, 0.4012, 0.4274], ["O", 0.8088, 0.7607, 0.8446], ["Nb", 0.6675, 0.8077, 0.7636], ["O", 0.0581, 0.4284, 0.513], ["O", 0.3223, 0.6093, 0.499], ["O", 0.9872, 0.4185, 0.8387], ["O", 0.2927, 0.7883, 0.0415], ["O", 0.0224, 0.6459, 0.6837], ["O", 0.4992, 0.5698, 0.2888], ["O", 0.4971, 0.1329, 0.2114], ["O", 0.607, 0.3399, 0.1979], ["O", 0.6427, 0.467, 0.4453], ["O", 0.2079, 0.7802, 0.6391], ["O", 0.0677, 0.7627, 0.8889], ["O", 0.806, 0.9476, 0.4149], ["O", 0.803, 0.2446, 0.1155]]}, "structure_after_r2scan": {"lattice_angstrom": [[11.367, 0.0, 0.098], [0.0, 11.758, -0.273], [0.098, -0.273, 11.811]], "sites_fractional": [["O", 0.2372, 0.4381, 0.2762], ["Nb", 0.6505, 0.1712, 0.1603], ["Nb", 0.8946, 0.5334, 0.1584], ["N", 0.7365, 0.0824, 0.2633], ["Nb", 0.0882, 0.7336, 0.3123], ["Nb", 0.7462, 0.11, 0.7668], ["O", 0.8203, 0.43, 0.2769], ["O", 0.8763, 0.8684, 0.0758], ["Ta", 0.7215, 0.0907, 0.458], ["O", 0.1782, 0.8579, 0.3885], ["O", 0.0966, 0.8212, 0.1688], ["O", 0.5677, 0.7251, 0.8549], ["N", 0.6411, 0.7584, 0.4077], ["N", 0.7154, 0.5986, 0.1938], ["O", 0.7761, 0.8116, 0.6123], ["Ta", 0.9815, 0.5771, 0.5502], ["O", 0.7564, 0.2799, 0.7827], ["O", 0.3684, 0.1639, 0.6718], ["O", 0.1493, 0.1954, 0.484], ["Nb", 0.3509, 0.1644, 0.1257], ["O", 0.0977, 0.2318, 0.8857], ["Ta", 0.4368, 0.734, 0.9597], ["N", 0.6634, 0.9565, 0.8096], ["O", 0.0162, 0.5908, 0.2432], ["O", 0.3967, 0.3295, 0.112], ["O", 0.8532, 0.4887, 0.6362], ["O", 0.2683, 0.0249, 0.1794], ["O", 0.8558, 0.6322, 0.4617], ["O", 0.3211, 0.7215, 0.8421], ["Ta", 0.8806, 0.3665, 0.7256], ["N", 0.0272, 0.2932, 0.295], ["Nb", 0.8487, 0.9301, 0.2321], ["O", 0.497, 0.729, 0.1186], ["Nb", 0.1685, 0.69, 0.7823], ["N", 0.8932, 0.621, 0.0249], ["O", 0.98, 0.4067, 0.1011], ["O", 0.4191, 0.572, 0.9867], ["Ta", 0.5349, 0.3546, 0.4985], ["Nb", 0.3841, 0.4162, 0.9851], ["O", 0.8718, 0.1875, 0.42], ["O", 0.3496, 0.9228, 0.5492], ["Ta", 0.4624, 0.2821, 0.7712], ["Nb", 0.1887, 0.9194, 0.0906], ["O", 0.9181, 0.7981, 0.3151], ["Ta", 0.2488, 0.7649, 0.4956], ["O", 0.6105, 0.2174, 0.4523], ["O", 0.563, 0.1493, 0.7976], ["Nb", 0.127, 0.3672, 0.1796], ["O", 0.6384, 0.101, 0.0156], ["O", 0.6905, 0.8498, 0.204], ["Ta", 0.1527, 0.3927, 0.878], ["O", 0.9621, 0.2686, 0.6283], ["O", 0.4003, 0.9689, 0.7902], ["N", 0.3836, 0.1194, 0.9787], ["N", 0.965, 0.0432, 0.2129], ["N", 0.518, 0.3708, 0.655], ["Ta", 0.3114, 0.0191, 0.6784], ["Nb", 0.5161, 0.0308, 0.9165], ["O", 0.5817, 0.992, 0.4642], ["Ta", 0.6616, 0.4673, 0.2853], ["N", 0.312, 0.3458, 0.8368], ["O", 0.1888, 0.229, 0.1318], ["O", 0.5007, 0.8949, 0.9808], ["O", 0.5228, 0.3571, 0.9054], ["Nb", 0.8982, 0.1865, 0.2481], ["O", 0.2437, 0.6577, 0.2878], ["Ta", 0.0574, 0.0826, 0.8555], ["Nb", 0.518, 0.8501, 0.4969], ["O", 0.5449, 0.8021, 0.6386], ["Nb", 0.796, 0.7837, 0.4584], ["Nb", 0.0267, 0.2764, 0.4666], ["Nb", 0.9132, 0.7573, 0.9614], ["O", 0.4054, 0.765, 0.4127], ["O", 0.1824, 0.5368, 0.8017], ["N", 0.7584, 0.0903, 0.6118], ["O", 0.1517, 0.0275, 0.7297], ["Nb", 0.6072, 0.7193, 0.2297], ["O", 0.1008, 0.9944, 0.9779], ["N", 0.8979, 0.0739, 0.8255], ["Ta", 0.3431, 0.5443, 0.3516], ["N", 0.2011, 0.4341, 0.0232], ["N", 0.0875, 0.6834, 0.4663], ["O", 0.4035, 0.4022, 0.4222], ["O", 0.8117, 0.7592, 0.8394], ["Nb", 0.673, 0.8094, 0.7589], ["O", 0.0558, 0.4394, 0.5037], ["O", 0.2997, 0.6008, 0.497], ["O", 0.984, 0.4175, 0.8345], ["O", 0.2983, 0.8214, 0.0325], ["O", 0.0287, 0.6466, 0.6856], ["O", 0.5017, 0.5685, 0.2923], ["O", 0.4892, 0.1414, 0.2096], ["O", 0.6116, 0.3346, 0.213], ["O", 0.6442, 0.4614, 0.4475], ["O", 0.2123, 0.7826, 0.6535], ["O", 0.0739, 0.7617, 0.8978], ["O", 0.8084, 0.9466, 0.4118], ["O", 0.8078, 0.2364, 0.1275]]}, "run_times": ["r²SCAN and HSE06 on the channel's crystal in our DFT code (8 atoms): 52 s on 16 vCPUs (AMD EPYC).", "melt, quench and vibrations of the glass with PET-MAD, 6 runs (98 atoms): 921 to 2,043 s each on 4 vCPUs (AMD EPYC, Intel Xeon).", "r²SCAN relaxation of the glass in our DFT code, 6 runs (98 atoms): 343 to 698 s each on 16 vCPUs (AMD EPYC, Intel Xeon).", "levels of the glass in our DFT code, once with HSE06 and twice with dielectric-dependent PBE0, 6 runs (98 atoms): 243 to 594 s each on 16 vCPUs (AMD EPYC, Intel Xeon).", "melt and quench of the insulator on the channel with PET-MAD, 10 runs (246 atoms): 672 to 1,440 s each on 16 vCPUs (AMD EPYC, Intel Xeon).", "r²SCAN relaxation of the stack in our DFT code, 10 runs (246 atoms): 361 to 1,304 s each on 16 vCPUs (AMD EPYC, Intel Xeon)."]}